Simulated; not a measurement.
{"formula": "Pt2TiIn", "space_group": "Pmmn", "property": "optical response and colour of a metal", "method": {"name": "r²SCAN", "program": "dft", "known_error": "In our tests on 21 metals, its reflectance near 633 nm missed the measured one by 4 percentage points in the median, but by 19 to 28 in copper, TiN and AuAl₂, and in an earlier test by 38 in VN."}, "notes": ["The spectrum is that of independent particles, without local fields or spin–orbit coupling. The free electrons' damping isn't calculated, but taken as 0.1 eV. The transitions between bands are smeared by 0.1 eV, and their lifetimes, which would smooth peaks and dips, are left out.", "A reflectance is a flat surface's at normal incidence, and the colour is that of its mirror reflection in daylight. They and ε are means over polarisations. The film is free-standing and has that mean ε, and the sunlight is AM1.5G. The sphere is far smaller than the wavelength, and a value for a range is a mean over photon energy. The dip is the lowest clear local minimum from 390 to 750 nm, and its place is only rough.", "The lowest plasmon is taken as the first energy at which ε₁ rises through zero with an ε₂ under 2, or under 5 if that zero is sharp. The strongest peak of energy loss can lie far higher. Over 8 eV ε₁ often grazes zero, so the plasmon can be many eV wide, and another zero could have counted. Its energy hasn't been tested against measurement."], "values": {"unscreened_plasma_energy_of_free_electrons_eV": 3.6, "least_unscreened_plasma_energy_over_polarisations_eV": 3.1, "polarisation_of_plasmon_and_onset": "along a", "lowest_plasmon_eV": 12.44, "interband_onset_eV": null, "reflectance_percent": {"450 nm": 50, "550 nm": 48, "633 nm": 51, "650 nm": 52}, "permittivity_at_633_nm": {"ε1": 3.6, "ε2": 19}, "dip_in_reflectance": {"wavelength_nm": 490, "reflectance_percent": 48}, "interband_ε2": {"0.5 eV": 40, "0.75 eV": 38, "1 eV": 30, "1.25 eV": 28, "1.5 eV": 28, "2 eV": 19, "3 eV": 18, "5 eV": 9.3}, "colour_CIELAB": {"L*": 75, "a*": 2, "b*": 0, "C*": 2}, "sunlight_absorbed_by_an_opaque_piece_percent": 46, "daylight_through_a_10_nm_film_percent": 24, "width_of_hyperbolic_range_eV": 0.0, "absorption_of_a_small_sphere_in_water_um2_per_um3": {"400 to 700 nm": 12, "700 to 1350 nm": 4.8}, "mean_interband_ε2_from_800_to_2500_nm": 33}, "structure": {"origin_choice": 2, "cell": {"a": 4.751, "b": 5.7, "c": 4.849}, "sites": [["Pt", "4e", 0.25, 0.5008, 0.1939], ["Ti", "2a", 0.25, 0.25, 0.7088], ["In", "2b", 0.25, 0.75, 0.6934]], "relaxed_in": "r²SCAN", "starting_structure": "a calculated one from the Alexandria database"}, "ground_state": {"method": "r²SCAN", "program": "dft", "energy_above_hull_meV_per_atom": 70, "magnetic_order": "none"}, "notes_on_the_results": {"notes": ["The free electrons' plasma energy is 3.60 eV (4.1 along a, 3.1 along b and 3.5 along c). The plasmon is given for light polarised along a, where the crystal conducts best. That polarisation's ε₁ first rises through zero at 1.34 eV, but with an ε₂ of 22 that is too damped to count as a plasmon. The lowest zero that is sharp, or has little loss, is the plasmon at 12.44 eV.", "For light polarised along a, the ε₂ of the transitions between bands is already over 1 at 0.3 eV, the lowest energy that is looked at, so no onset is given. A clear window, in which it stays under 1 just above the plasmon, is looked for only where the plasmon lies under 5 eV.", "At 633 nm, by axis, ε is 5.9 + 18i along a, 5.2 + 20i along b and −0.33 + 19i along c. Depending on the polarisation, it reflects 48% along a, 50% along b and 53% along c, a contrast of 5 points.", "The absorption of a small sphere of it in water has no strong, clear peak between 0.5 and 5 eV, but rises to 56 μm² per μm³ by 5 eV. The sphere's plasmon needs ε₁ near −3.5 and a small ε₂.", "From 0.46 eV to 1.33 eV, ε₁ is negative for one polarisation and positive for another, and that is the widest of several such stretches. But to count as hyperbolic it has to be larger in size than ε₂ in both, and no such range is 0.05 eV wide. Within that stretch it comes nearest at 0.85 eV, where ε is −10 + 35i along a, 6.0 + 38i along b and 8.4 + 29i along c."]}, "run_times": {"this_property": ["r²SCAN single point with independent-particle optics (8 atoms, 490 k-points, 245-point k-mesh for the optics, 132 bands, k·p interpolation between the k-points): 2.5 min on 4 vCPUs (Intel Xeon)."]}}